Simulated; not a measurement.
{"formula": "IrPCl2", "space_group": "P3m1", "property": "Bader charges", "method": {"name": "r²SCAN+rVV10, with Bader's analysis of the density", "program": "our DFT code", "known_error": "In our tests on over 100 crystals, our DFT code's and VASP's mean charges of an element differed by 0.01 e in the median, and by about 0.3 e at most, in perchlorates, where our DFT code's match a calculation with all the electrons."}, "notes": ["Sites are numbered by element in the order of the structure's list, and are given only where an element's atoms differ by 0.05 e or more.", "A Bader charge is not an oxidation state: in a salt it's usually smaller, and in an alloy it also counts how the atoms share the space.", "Our own script averages the atoms' charges, and gives any maximum of the density on a bond between two like atoms of a non-metal or metalloid to those atoms.", "The values leave out spin–orbit coupling.", "The remaining notes are on the crystal's structure and ground state.", "In our tests on compounds of Rh, Ir, Pd, Pt or Au with oxygen or a halogen, the gap in r²SCAN+rVV10 was typically 30 to 50% narrower than HSE06's, which may itself be too wide.", "With spin–orbit coupling a gap in r²SCAN+rVV10 is usually too narrow, so it needn't be nearer the real one than the gap without."], "structure": {"cell": {"a": 3.486, "c": 7.612}, "sites": [["Ir", "1a", 0, 0, 0], ["P", "1b", "1/3", "2/3", 0.1333], ["Cl", "1b", "1/3", "2/3", 0.3989], ["Cl", "1c", "2/3", "1/3", 0.7853]], "relaxed_in": "r²SCAN+rVV10", "starting_structure": "a calculated one from the Alexandria database"}, "values": {"mean_charges_e": {"Ir": 0.16, "P": 0.89, "Cl": -0.53}, "charges_of_unlike_sites_e": {"Cl1": -0.58, "Cl2": -0.47}, "mean_basin_volumes_Å3": {"Ir": 17.2, "P": 12.1, "Cl": 25.4}}, "ground_state": {"method": "r²SCAN+rVV10", "program": "our DFT code", "energy_above_hull_meV_per_atom": 0, "magnetic_order": "none"}, "run_times": {"this_property": ["Our DFT code, r²SCAN+rVV10 single point with Bader charges (4 atoms, 540 k-points): 10 s on 4 vCPUs (Intel Xeon)."]}}